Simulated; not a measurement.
{"formula": "HfAl2", "space_group": "P6_3/mmc", "property": "a structure, formation energy and energy above competing phases from up to four learned potentials", "method": {"name": "a look by learned potentials, starting from the crystal as relaxed in r²SCAN", "program": "UPET 0.3.1; MACE 0.3.16; ASE 3.30", "run_in": "the learned potential PET-MAD", "as_run": ["Learned potentials relaxed the crystal again, with its symmetry kept, so the structure and all values here come from their relaxations and not from DFT's. They give no moments and no gap. This is PET-MAD's structure."], "in_general": "Up to four learned potentials, and not DFT, relax the crystal, its elements and its likeliest competing phases: PET-MAD 1.6 and PET-OMATPES, which learned r²SCAN, and PET-OMat and MACE-MPA-0, which learned PBE. The first that suits it gives the values. None has dispersion or tells magnetic orders apart. For nine in ten dense, nonmagnetic crystals, volume was within 1% of r²SCAN's, and energy above competing phases within 25 meV per atom. ASE relaxes each structure, and our own scripts compare their energies. A gas is taken as a solid, with a fixed correction to r²SCAN's gas in the potentials that learned that functional."}, "notes": ["potential | learned from | space group | volume (Å³ per atom) | formation energy (eV per atom) | height above the lowest mixture (meV per atom) | height above the formula's lowest other listed structure (meV per atom)", "Fixed settings of the potentials' relaxations of a crystal and its competing phases, unless a run says otherwise: BFGS moves the atoms and the cell together, in steps of up to 0.15 Å, until the forces are under 0.003 eV/Å or ten energies in a row lie within 0.04 meV per atom. It stops after 300 steps, or fewer in a cell of over 20 atoms, and has then settled only if its energy moved by under 2 meV per atom in the last fifth of those steps."], "structure": {"cell": {"a": 5.232, "c": 8.645}, "sites": [["Hf", "4f", "1/3", "2/3", 0.0643], ["Al", "2a", 0, 0, 0], ["Al", "6h", 0.8292, 0.6584, 0.25]], "relaxed_in": "r²SCAN", "starting_structure": "a calculated one from the Materials Project"}, "values": {"volume_in_a_learned_potential_at_its_own_relaxed_structure_in_Å³_per_atom": 16.96, "formation_energy_in_a_learned_potential_at_its_own_relaxed_structures_in_eV_per_atom": -0.51, "energy_above_competing_phases_in_a_learned_potential_at_its_own_relaxed_structures_in_meV_per_atom": -59}, "notes_on_the_results": {"notes": ["Learned potentials relaxed the crystal again, with its symmetry kept, so the structure and all values here come from their relaxations and not from DFT's. They give no moments and no gap. This is PET-MAD's structure.", "Relaxed HfAl₂: space group P6_3/mmc, 12 atoms in the primitive cell, 16.96 Å³ per atom, 7.58 g/cm³", "{\"group\": \"P6_3/mmc\", \"cell\": {\"a\": 5.231, \"c\": 8.589}, \"sites\": [[\"Hf\", \"4f\", \"1/3\", \"2/3\", 0.0637], [\"Al\", \"2a\", 0, 0, 0], [\"Al\", \"6h\", 0.829, 0.658, 0.25]]}", "Neighbours: Hf has 12 Al at 3.07 Å and 4 Hf (1 at 3.20 and 3 at 3.21 Å). Al1 has 6 Al at 2.65 Å and 6 Hf at 3.07 Å [icosahedron]. Al2 has 6 Al (2 at 2.55, 2 at 2.65 and 2 at 2.68 Å) and 6 Hf at 3.07 Å [icosahedron].", "PET-MAD | r²SCAN | P6_3/mmc | 16.96 | −0.510 | −59 | −50", "PET-OMATPES | r²SCAN | P6_3/mmc | 17.03 | −0.507 | −52 | −33", "PET-OMat | PBE | P6_3/mmc | 17.30 | −0.444 | −38 | −14", "MACE-MPA-0 | PBE | P6_3/mmc | 17.38 | −0.447 | −38 | −23", "Each potential's energies are on its own scale. It relaxed the elements too, and the listed phases that were likeliest to compete: 8 compounds of other formulas and 2 other structures of this formula. In PET-MAD the energy above these competing phases is −59 meV per atom, which is the height above the mixture.", "In PET-MAD, PET-OMATPES and MACE-MPA-0, the lowest mixture is 56% Hf₂Al₃ (from the Materials Project, space group Fdd2) and 44% HfAl₃ (from the Materials Project, space group I4/mmm), by atoms. In PET-OMat, it is 67% Hf₃Al₇ (from Alexandria, space group C2/m) and 33% Hf₂Al₃ (from the Materials Project, space group Fdd2), by atoms. In PET-MAD, PET-OMATPES and MACE-MPA-0, the formula's lowest other listed structure is HfAl₂ (structure by analogy, space group Cmmm). In PET-OMat, it is HfAl₂ (structure by analogy, space group I4_1/amd).", "Relaxing the crystal took 9 steps in PET-MAD, 10 steps in PET-OMATPES (from PET-MAD's result), 9 steps in PET-OMat and 9 steps in MACE-MPA-0."]}, "run_times": {"this_calculation": ["The learned potentials MACE-MPA-0, PET-MAD, PET-OMat and PET-OMATPES, relaxation in each, 15 runs: from 16 s (1 atom) to 32 s (10 atoms) on 4 vCPUs, summing to 6.4 min."]}}